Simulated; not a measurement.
{"formula": "NH4V3O7", "space_group": "P-1", "property": "Bader charges", "method": {"name": "r²SCAN+U+rVV10 (U = 1 eV on V), with Bader's analysis of the density", "program": "our DFT code", "known_error": "In our tests on over 100 crystals, our DFT code's and VASP's mean charges of an element differed by 0.01 e in the median, and by about 0.3 e at most, in perchlorates, where our DFT code's match a calculation with all the electrons."}, "notes": ["Sites are numbered by element in the order of the structure's list, and are given only where an element's atoms differ by 0.05 e or more.", "A Bader charge is not an oxidation state: in a salt it's usually smaller, and in an alloy it also counts how the atoms share the space.", "Our own script averages the atoms' charges, and gives any maximum of the density on a bond between two like atoms of a non-metal or metalloid to those atoms.", "The remaining notes are on the crystal's structure and ground state.", "r²SCAN+U+rVV10 can choose the wrong magnetic order, or give one to a crystal that really has none.", "A U can give moments to a compound with one d electron that really has none, as it does the metal SrVO₃, and VO₂, whose ions really pair."], "caution": "The crystal's structure or ground state is in some doubt; see the notes after the results.", "structure": {"cell": {"a": 3.712, "b": 8.264, "c": 9.9, "alpha": 92.7, "beta": 100.34, "gamma": 102.78}, "sites": [["N", "2i", 0.0761, 0.2634, 0.4176], ["H", "2i", 0.0539, 0.6496, 0.628], ["H", "2i", 0.1103, 0.8139, 0.5341], ["H", "2i", 0.1713, 0.1978, 0.3461], ["H", "2i", 0.2961, 0.3229, 0.4937], ["V", "2i", 0.286, 0.8486, 0.2305], ["V", "2i", 0.3446, 0.139, 0.0541], ["V", "2i", 0.3875, 0.4388, 0.8283], ["O", "2i", 0.1342, 0.6143, 0.1581], ["O", "2i", 0.1969, 0.8955, 0.9954], ["O", "2i", 0.2599, 0.1862, 0.8289], ["O", "2i", 0.3348, 0.4889, 0.671], ["O", "2i", 0.3703, 0.8481, 0.3961], ["O", "2i", 0.3958, 0.0967, 0.2208], ["O", "2i", 0.4715, 0.3709, 0.0724]], "relaxed_in": "r²SCAN+U+rVV10 (U = 1 eV on V)", "starting_structure": "a calculated one from the Materials Project"}, "values": {"mean_charges_e": {"N": -1.16, "H": 0.5, "V": 2.22, "O": -1.07}, "charges_of_unlike_sites_e": {"V1": 2.13, "V2": 2.21, "V3": 2.3, "O1": -1.14, "O2": -1.21, "O3": -1.24, "O4": -0.89, "O5": -0.92, "O6": -1.04, "O7": -1.06}, "mean_basin_volumes_Å3": {"N": 14.7, "H": 2.7, "V": 7.0, "O": 14.1}}, "ground_state": {"method": "r²SCAN+U+rVV10", "program": "our DFT code", "energy_above_hull_meV_per_atom": 40, "magnetic_order": "ferromagnetic", "kind_of_order_is_decided_in_this_method": false}, "notes_on_the_results": {"notes": ["The remaining notes are on the crystal's structure and ground state.", "The crystal's relaxation began in space group C2/m with 30 atoms in the primitive cell, and didn't keep that symmetry.", "The magnetic order is undecided, since an order that lay near or below parallel spins in rougher runs has no final run on this structure."]}, "run_times": {"this_property": ["Our DFT code, r²SCAN+U+rVV10 single point with Bader charges (60 atoms, 75 k-points, spin-polarised): 2.6 min on 16 vCPUs (AMD EPYC)."]}}